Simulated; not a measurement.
{"formula": "Ca2YW2O8(AsO4)", "space_group": "I4_1/a", "property": "surface energy and band edges", "of": {"face": "(0 0 1)", "termination": "2 O, with Ca at 0.83 Å beneath it as cut"}, "method": {"name": "r²SCAN on a slab, with HSE06 for the band edges that are marked so", "program": "dft", "known_error": "In our tests on ten faces, ionisation energies were on average 0.4 eV off in HSE06 and 0.8 in r²SCAN, and up to 1.1 and 1.7 too low (MgO), and seven faces' affinities 0.3 and 0.4 eV off on average, and up to 0.9 and 1.2; the surface energy is untested."}, "notes": ["The cut breaks 15.1 Ca–O (2.46 Å) bonds per nm², for the two new faces together.", "The slab is bare and stoichiometric. A learned potential (PET-OMat) chose its cut and starting positions, from which r²SCAN relaxed it, with its middle held. A reconstruction may have been missed.", "The values leave out spin–orbit coupling.", "The remaining notes are on the crystal's structure and ground state.", "In a wide-gap oxide of Ti, V, Nb, Ta, Mo or W, the gap in r²SCAN is typically 0 to 15% below the measured edge of absorption, by our tests."], "structure": {"origin_choice": 2, "cell": {"a": 5.144, "c": 33.953}, "sites": [["Ca", "8e", 0, 0.25, 0.4591], ["Y", "4a", 0, 0.25, 0.125], ["W", "8e", 0, 0.25, 0.2978], ["As", "4b", 0, 0.25, 0.625], ["O", "16f", 0.1345, 0.0089, 0.2665], ["O", "16f", 0.1592, 0.474, 0.071], ["O", "16f", 0.1852, 0.0427, 0.5976]], "relaxed_in": "r²SCAN", "starting_structure": "a measured one from the Crystallography Open Database", "slab": {"atoms": 72, "thickness_A": 34.0, "surface_cell": {"a": 5.14, "b": 5.14, "gamma": 90.0}}}, "values": {"surface_energy_J_per_m2": 0.53, "ionisation_energy_eV": 7.68, "electron_affinity_eV": 3.34, "ionisation_energy_hse06_eV": 8.47, "electron_affinity_hse06_eV": 3.0, "gap_at_face_eV": 4.34, "tensile_surface_stress_averaged_over_directions_N_per_m": 0.9, "outer_atoms_move_out_from_slab_middle_A": {"O": -0.01}}, "ground_state": {"method": "r²SCAN", "program": "dft", "energy_above_hull_meV_per_atom": 0, "magnetic_order": "none"}, "run_times": {"this_property": ["The learned potential PET-OMat, first guess at the structure, which DFT may not use (36 atoms): 7 s on 4 vCPUs (AMD EPYC).", "The learned potential PET-OMat, screening and relaxations of candidate slabs, 5 runs: from 8 s (at most 128 atoms) to 11 min (at most 200 atoms, 6 faces) on 16 vCPUs, summing to 33 min.", "r²SCAN relaxation in a fixed cell, 8 runs (cell with vacuum): from 24 s (36 atoms, 16 k-points, 6 steps) to 4.6 min (216 atoms, 3 k-points, 9 steps) on 16 vCPUs (Intel Xeon), summing to 20 min.", "r²SCAN single point, 5 runs (36 atoms): from 42 s (9 k-points, cell with vacuum) to 93 s (32 k-points) on 4 vCPUs (Intel Xeon), summing to 5.8 min.", "r²SCAN single point, 10 runs (cell with vacuum): from 40 s (72 atoms, 16 k-points) to 3.5 min (180 atoms, 8 k-points) on 16 vCPUs (Intel Xeon), summing to 17 min.", "r²SCAN single point with band energies, 4 runs (cell with vacuum): from 2.0 min (72 atoms, 16 k-points, bands at 38 k-points) to 6.8 min (216 atoms, 3 k-points, bands at 11 k-points) on 16 vCPUs (Intel Xeon), summing to 21 min.", "r²SCAN single point with band energies (36 atoms, 25 k-points, bands at 1 k-point): 35 s on 4 vCPUs (Intel Xeon).", "HSE06 single point with band energies (36 atoms, 25 k-points, bands at 1 k-point): 41 s on 16 vCPUs (Intel Xeon).", "HSE06 single point, 4 runs (cell with vacuum): from 72 s (36 atoms, 9 k-points) to 9.1 min (144 atoms, 2 k-points) on 16 vCPUs (Intel Xeon), summing to 20 min.", "Together these used 30 vCPU-hours.", "These runs were for 4 cuts of its faces together."]}}